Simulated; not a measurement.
{"formula": "La3Au4Al4", "space_group": "Immm", "property": "optical response and colour of a metal", "method": {"name": "r²SCAN", "program": "dft", "known_error": "In our tests on 21 metals, its reflectance near 633 nm missed the measured one by 4 percentage points in the median, but by 19 to 28 in copper, TiN and AuAl₂, and in an earlier test by 38 in VN."}, "notes": ["The spectrum is that of independent particles, without local fields or spin–orbit coupling. The free electrons' damping isn't calculated, but taken as 0.1 eV. The transitions between bands are smeared by 0.1 eV, and their lifetimes, which would smooth peaks and dips, are left out.", "A reflectance is a flat surface's at normal incidence, and the colour is that of its mirror reflection in daylight. They and ε are means over polarisations. The film is free-standing and has that mean ε, and the sunlight is AM1.5G. The sphere is far smaller than the wavelength, and a value for a range is a mean over photon energy. The dip is the lowest clear local minimum from 390 to 750 nm, and its place is only rough.", "r²SCAN puts the filled d bands of Au too high, so any transitions from them begin too low, in a true metal by some tenths of an eV. r²SCAN misplaces the f levels of La, so the transitions from or to them are unreliable.", "The lowest plasmon is taken as the first energy at which ε₁ rises through zero with an ε₂ under 2, or under 5 if that zero is sharp. The strongest peak of energy loss can lie far higher. Over 8 eV ε₁ often grazes zero, so the plasmon can be many eV wide, and another zero could have counted. Its energy hasn't been tested against measurement."], "values": {"unscreened_plasma_energy_of_free_electrons_eV": 4.07, "least_unscreened_plasma_energy_over_polarisations_eV": 3.1, "polarisation_of_plasmon_and_onset": "along b", "lowest_plasmon_eV": 12.25, "interband_onset_eV": null, "reflectance_percent": {"450 nm": 48, "550 nm": 47, "633 nm": 51, "650 nm": 52}, "permittivity_at_633_nm": {"ε1": -2.8, "ε2": 12}, "dip_in_reflectance": {"wavelength_nm": 550, "reflectance_percent": 47}, "interband_ε2": {"0.5 eV": 59, "0.75 eV": 44, "1 eV": 36, "1.25 eV": 22, "1.5 eV": 17, "2 eV": 12, "3 eV": 7.4, "5 eV": 8.7}, "plasmonic_quality_−ε1/ε2_at_633_nm": 0.23, "colour_CIELAB": {"L*": 75, "a*": 0, "b*": 1, "C*": 1}, "sunlight_absorbed_by_an_opaque_piece_percent": 41, "daylight_through_a_10_nm_film_percent": 34, "width_of_hyperbolic_range_eV": 0.0, "absorption_of_a_small_sphere_in_water_um2_per_um3": {"400 to 700 nm": 25, "700 to 1350 nm": 6.9}, "mean_interband_ε2_from_800_to_2500_nm": 33}, "structure": {"cell": {"a": 4.287, "b": 4.406, "c": 26.813}, "sites": [["La", "2a", 0, 0, 0], ["La", "4j", 0.5, 0, 0.3499], ["Au", "4i", 0, 0, 0.4475], ["Au", "4j", 0.5, 0, 0.1963], ["Al", "4i", 0, 0, 0.2504], ["Al", "4j", 0.5, 0, 0.1005]], "relaxed_in": "r²SCAN", "starting_structure": "a calculated one from the Alexandria database"}, "ground_state": {"method": "r²SCAN", "program": "dft", "energy_above_hull_meV_per_atom": 9, "magnetic_order": "none"}, "notes_on_the_results": {"notes": ["The free electrons' plasma energy is 4.07 eV (4.4 along a, 4.5 along b and 3.1 along c). The plasmon is given for light polarised along b, where the crystal conducts best. That polarisation's ε₁ first rises through zero at 3.28 eV, but with an ε₂ of 5.9 that is too damped to count as a plasmon. The lowest zero that is sharp, or has little loss, is the plasmon at 12.25 eV.", "Up to 8 eV, the mean ε₂ of the transitions between bands has a local peak of 9.0 at 4.7 eV. For light polarised along b, the ε₂ of the transitions between bands is already over 1 at 0.3 eV, the lowest energy that is looked at, so no onset is given. A clear window, in which it stays under 1 just above the plasmon, is looked for only where the plasmon lies under 5 eV.", "At 633 nm, by axis, ε is −0.05 + 11i along a, −6.0 + 12i along b and −2.4 + 14i along c. Depending on the polarisation, it reflects 45% along a, 58% along b and 51% along c, a contrast of 13 points.", "The absorption of a small sphere of it in water has no strong, clear peak between 0.5 and 5 eV, but rises to 56 μm² per μm³ by 5 eV. The sphere's plasmon needs ε₁ near −3.5 and a small ε₂.", "From 1.98 eV to 2.38 eV, ε₁ is negative for one polarisation and positive for another, and that is the widest of several such stretches. But to count as hyperbolic it has to be larger in size than ε₂ in both, and no such range is 0.05 eV wide. Within that stretch it comes nearest at 2.28 eV, where ε is 1.3 + 12i along a, −1.7 + 13i along b and −1.6 + 14i along c."]}, "run_times": {"this_property": ["r²SCAN single point with independent-particle optics (11 atoms, 240 k-points, 172 bands, k·p interpolation between the k-points): 3.0 min on 4 vCPUs (AMD EPYC)."]}}